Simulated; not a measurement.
{"formula": "Cu6AuGe", "space_group": "P-6m2", "property": "electric field gradients and quadrupole couplings", "method": {"name": "r²SCAN", "program": "dft", "known_error": "In our tests on 74 crystals, 83 quadrupole couplings of various elements lay typically 10% from the measured ones, and within 25% four times in five, though small ones can be far off."}, "notes": ["Spin–orbit coupling is left out, which can move the gradients at and beside Au. In our tests it moved some heavy elements' by next to nothing, and Bi's in Bi₂Se₃ by over half."], "caution": "Some of these results are doubtful; see the notes after them.", "structure": {"cell": {"a": 5.254, "c": 4.263}, "sites": [["Cu", "3j", 0.5016, 0.4984, 0], ["Cu", "3k", 0.827, 0.173, 0.5], ["Au", "1a", 0, 0, 0], ["Ge", "1d", "1/3", "2/3", 0.5]], "relaxed_in": "r²SCAN", "starting_structure": "a calculated one from the Alexandria database"}, "values": {"sites": null}, "ground_state": {"method": "r²SCAN", "program": "dft", "energy_above_hull_meV_per_atom": 13, "magnetic_order": "none"}, "notes_on_the_results": {"notes": ["The gradients are for atoms at rest. Vzz is the tensor's principal value of largest size, in 10²¹ V/m², and η its asymmetry. C_Q is the size of eQVzz/h, for ¹⁹⁷Au, which has spin 3/2 and Q = +547 mb (Stone, IAEA, INDC(NDS)-0833, 2021). A site's number counts its element's sites in the structure's order. None is given as a value, since a gradient at Au didn't settle.", "The gradient at Au didn't settle, since its Vzz of about +0.04 changes by 0.19 on a coarser mesh of k-points.", "Vzz at other sites: Cu1 −1.56, Cu2 +2.56, Ge −1.04.", "At another element's site that isn't called unsure, a coarser mesh of k-points may change the gradient by up to a quarter, or by 0.04 × 10²¹ V/m² where it is small."]}, "run_times": {"this_property": ["r²SCAN single point with electric field gradients (8 atoms, 4,864 k-points, 800 eV cutoff): 54 s on 16 vCPUs (AMD EPYC).", "r²SCAN single point with electric field gradients (8 atoms, 2,160 k-points, 800 eV cutoff): 63 s on 4 vCPUs (AMD EPYC).", "Together these used 19 vCPU-minutes."]}}